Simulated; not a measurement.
{"material": "amorphous Al₁O₁.₂₉N₀.₁₄ on Si", "family": "amorphous insulators on silicon, germanium and other cubic channels", "design": {"channel": "Si", "host": "Al", "guest": null, "share": 0.2, "nitrogen": 0.1}, "what": "one periodic stack of amorphous Al₁O₁.₂₉N₀.₁₄ and Si(001), with two interfaces", "formula": "Al58N10O88Si88", "method": "A stack is periodic, with two abrupt interfaces on Si(001), and has no native oxide, interlayer, hydrogen or fixed charge. The insulator has just enough extra anions to take the electrons of the faces' cut bonds. The insulator was melted and quenched between the faces by the learned potential PET-MAD, with every mass set to 25 u, under restraints that keep the channel whole, its back bonds free of anions, the anions apart and the film unpolarised. Then r²SCAN relaxed it for up to about eight steps at one k-point, with the channel's inner planes held, and lined up the two sides by the potentials at their atoms. The insulator's edges are medians over 6 cells of the glass alone, which PET-MAD quenched and r²SCAN relaxed. They are from PBE0 with 1/ε∞ of exact exchange, in one snapshot of PET-MAD's zero-point and 300 K vibrations. The channel's edges are HSE06's at r²SCAN's lattice, with the valence edge raised as spin–orbit coupling raises r²SCAN's. The code is our DFT code, but for the channel's lattice and spin–orbit shift and the glass's ε∞, which are VASP's.", "check_against_measurements": {"summary": "This method failed its check, against internal photoemission from one group on 12 channels and photoemission from seven groups on silicon. Between channels, a change in the insulator's conduction edge over the channel's valence edge was 0.68 eV off (root mean square), where 0.5 was allowed and predicting no change gives 0.70. A change of insulator was 0.69 eV off for electrons, against 0.64, and 0.87 for holes, against 0.92. Without silica, both were about twice as far off as predicting no change. Against internal photoemission, the conduction edges of insulators other than silica lay 0.5 eV too low on silicon, on average, and 0.5 eV too high on germanium. Barriers for holes were 0.7 eV too high on average, and Al₂O₃'s and HfO₂'s on silicon 0.9 to 2.3 eV too high. Nine of the alloy channels weren't compared, SiGe among them. The channel's gap, which the barrier for electrons subtracts, is unchecked, as are the density, the permittivity and the bonds.", "properties": {}}, "caveats": ["The potential feels no long-range field, and it sets where the ions near the interface end up, and so the interface's dipole. Melting eight pairs again in r²SCAN moved their mean barriers by up to 0.7 eV, and the standard errors leave that out.", "A stack has a gap if r²SCAN gives it over 0.3 eV at its one k-point. The others are averaged in, and the mean is unsound if they are the majority.", "By our own rule, a cell is partly crystallised if its cations' strongest Bragg peak is over half a perfect crystal's. Glassy ones have 0.15 to 0.4 of it, and some lie between.", "The hybrid's gaps of these glasses can miss those of real films by about 2 eV either way. Silica's is 9.9 eV against a measured 8.9 (Afanas'ev and Stesmans, 2000)."], "why_null": "On silicon, melts by this potential put the conduction edges of Al₂O₃, AlN and ZrO₂ 0.9 to 1.7 eV below those from internal photoemission, so such melts' barriers are left null where the cations are mostly Al or mostly Zr.", "against_photoemission": "This very pair wasn't compared. In the check's Al₂O₃ on Si, the insulator's conduction edge over the channel's valence edge is 1.37 eV below the median of 4 series of measurements (whose values span 0.6 eV), and the barrier for holes is 1.87 eV above the median of 6 series of measurements (whose values span 1.0 eV). Nitrogen moves the valence edge, and this design may miss by another amount.", "this_stack": {"electron_barrier_ev": null, "hole_barrier_ev": null, "r2scan_gap_at_one_k_point_ev": 0.831}, "mean_of_all_stacks": {"electron_barrier_ev": null, "hole_barrier_ev": null, "percent_with_a_gap": 60.0}, "partly_crystallised": false, "strongest_bragg_peak_of_the_cations": 0.288, "mean_atom_of_the_channel_faces": {"bonds_to_insulator_anions": 2.0, "bonds_to_insulator_cations": 0.062, "bonds_along_the_face": 0.0, "share_with_under_four_bonds": 0.0}, "largest_force_left_ev_angstrom": 0.093, "quench_ps": 13.8, "structure_from_learned_potential": {"lattice_angstrom": [[10.88, 0.0, 0.0], [0.0, 10.88, 0.0], [0.0, 0.0, 31.346]], "sites_fractional": [["Si", 0.0057, 0.9785, 0.4268], ["Si", 0.2587, 0.2845, 0.4361], ["Si", 0.9827, 0.4839, 0.4227], ["Si", 0.2596, 0.7547, 0.4414], ["Si", 0.4697, 0.9638, 0.4464], ["Si", 0.7806, 0.2677, 0.4248], ["Si", 0.486, 0.4733, 0.4409], ["Si", 0.7843, 0.7889, 0.4453], ["Si", 0.1312, 0.378, 0.3841], ["Si", 0.3712, 0.1213, 0.4003], ["Si", 0.1354, 0.8571, 0.3881], ["Si", 0.3809, 0.6223, 0.3967], ["Si", 0.6271, 0.3808, 0.3908], ["Si", 0.889, 0.1212, 0.3866], ["Si", 0.6262, 0.8774, 0.399], ["Si", 0.864, 0.6375, 0.3936], ["Si", 0.0049, 0.2502, 0.344], ["Si", 0.2531, 0.0009, 0.3495], ["Si", 0.9982, 0.7454, 0.3468], ["Si", 0.259, 0.5096, 0.3468], ["Si", 0.4985, 0.2452, 0.3509], ["Si", 0.7464, 0.9991, 0.3491], ["Si", 0.5042, 0.7501, 0.3515], ["Si", 0.7478, 0.5069, 0.3476], ["Si", 0.125, 0.125, 0.3037], ["Si", 0.375, 0.375, 0.3037], ["Si", 0.125, 0.625, 0.3037], ["Si", 0.375, 0.875, 0.3037], ["Si", 0.625, 0.125, 0.3037], ["Si", 0.875, 0.375, 0.3037], ["Si", 0.625, 0.625, 0.3037], ["Si", 0.875, 0.875, 0.3037], ["Si", 0.0, 0.0, 0.2603], ["Si", 0.25, 0.25, 0.2603], ["Si", 0.0, 0.5, 0.2603], ["Si", 0.25, 0.75, 0.2603], ["Si", 0.5, 0.0, 0.2603], ["Si", 0.75, 0.25, 0.2603], ["Si", 0.5, 0.5, 0.2603], ["Si", 0.75, 0.75, 0.2603], ["Si", 0.125, 0.375, 0.2169], ["Si", 0.375, 0.125, 0.2169], ["Si", 0.125, 0.875, 0.2169], ["Si", 0.375, 0.625, 0.2169], ["Si", 0.625, 0.375, 0.2169], ["Si", 0.875, 0.125, 0.2169], ["Si", 0.625, 0.875, 0.2169], ["Si", 0.875, 0.625, 0.2169], ["Si", 0.0, 0.25, 0.1735], ["Si", 0.25, 0.0, 0.1735], ["Si", 0.0, 0.75, 0.1735], ["Si", 0.25, 0.5, 0.1735], ["Si", 0.5, 0.25, 0.1735], ["Si", 0.75, 0.0, 0.1735], ["Si", 0.5, 0.75, 0.1735], ["Si", 0.75, 0.5, 0.1735], ["Si", 0.125, 0.125, 0.1302], ["Si", 0.375, 0.375, 0.1302], ["Si", 0.125, 0.625, 0.1302], ["Si", 0.375, 0.875, 0.1302], ["Si", 0.625, 0.125, 0.1302], ["Si", 0.875, 0.375, 0.1302], ["Si", 0.625, 0.625, 0.1302], ["Si", 0.875, 0.875, 0.1302], ["Si", 0.0006, 0.0018, 0.0863], ["Si", 0.2476, 0.2512, 0.0858], ["Si", 0.0014, 0.5005, 0.0844], ["Si", 0.2499, 0.7468, 0.0867], ["Si", 0.5036, 0.9997, 0.087], ["Si", 0.7541, 0.2458, 0.0855], ["Si", 0.5037, 0.5018, 0.0863], ["Si", 0.7462, 0.7493, 0.0856], ["Si", 0.1313, 0.3792, 0.0387], ["Si", 0.3753, 0.1218, 0.0452], ["Si", 0.1238, 0.8726, 0.0446], ["Si", 0.3802, 0.6291, 0.0425], ["Si", 0.6309, 0.3752, 0.0437], ["Si", 0.8794, 0.1217, 0.0392], ["Si", 0.6262, 0.8788, 0.0411], ["Si", 0.8684, 0.6232, 0.0416], ["Si", 0.9856, 0.2704, 0.9968], ["Si", 0.2621, 0.9849, 0.0024], ["Si", 0.9808, 0.7658, 0.0019], ["Si", 0.2916, 0.4799, 0.9974], ["Si", 0.4882, 0.2625, 0.0046], ["Si", 0.7761, 0.9729, 0.9957], ["Si", 0.4734, 0.782, 0.9992], ["Si", 0.7698, 0.4747, 0.9963], ["O", 0.1642, 0.2677, 0.4779], ["O", 0.9557, 0.7472, 0.7359], ["O", 0.6894, 0.6533, 0.736], ["O", 0.5483, 0.2105, 0.9615], ["Al", 0.2757, 0.1819, 0.585], ["Al", 0.7526, 0.2749, 0.7619], ["O", 0.5724, 0.4438, 0.5792], ["N", 0.7482, 0.2544, 0.8949], ["O", 0.0421, 0.437, 0.5372], ["O", 0.4608, 0.7892, 0.7427], ["O", 0.6924, 0.1928, 0.4558], ["O", 0.2413, 0.5715, 0.5545], ["Al", 0.0241, 0.9018, 0.8647], ["Al", 0.6969, 0.026, 0.7858], ["O", 0.3858, 0.365, 0.9916], ["Al", 0.4161, 0.9116, 0.7764], ["Al", 0.6663, 0.9018, 0.5209], ["O", 0.8218, 0.5158, 0.8623], ["O", 0.0003, 0.6848, 0.6491], ["O", 0.6748, 0.5412, 0.6471], ["N", 0.7451, 0.7671, 0.4981], ["Al", 0.2609, 0.9177, 0.6204], ["Al", 0.5263, 0.6407, 0.7485], ["O", 0.44, 0.8893, 0.8924], ["Al", 0.0333, 0.3702, 0.587], ["O", 0.0537, 0.5089, 0.4678], ["O", 0.9704, 0.3082, 0.8587], ["O", 0.8817, 0.3757, 0.9869], ["O", 0.3496, 0.329, 0.5896], ["Al", 0.7629, 0.0202, 0.6989], ["O", 0.314, 0.4462, 0.8494], ["O", 0.9467, 0.7537, 0.8835], ["O", 0.5474, 0.5188, 0.485], ["O", 0.6674, 0.2818, 0.6235], ["O", 0.2721, 0.0994, 0.5332], ["Al", 0.3531, 0.6791, 0.5654], ["Al", 0.001, 0.8255, 0.6857], ["N", 0.366, 0.9482, 0.6682], ["O", 0.5319, 0.7282, 0.9561], ["O", 0.6293, 0.2969, 0.8005], ["O", 0.7895, 0.1134, 0.8206], ["O", 0.4936, 0.5563, 0.7033], ["Al", 0.4059, 0.0085, 0.5458], ["Al", 0.531, 0.7515, 0.902], ["Al", 0.2824, 0.5621, 0.8959], ["O", 0.3632, 0.8809, 0.9862], ["O", 0.5742, 0.4069, 0.8728], ["Al", 0.7244, 0.4261, 0.9002], ["O", 0.7251, 0.0231, 0.9503], ["O", 0.3621, 0.8604, 0.4555], ["O", 0.6449, 0.899, 0.5784], ["Al", 0.647, 0.1423, 0.9269], ["O", 0.2958, 0.5432, 0.76], ["Al", 0.4903, 0.0555, 0.6456], ["O", 0.242, 0.1873, 0.7111], ["O", 0.8843, 0.3672, 0.7767], ["O", 0.0999, 0.8793, 0.6122], ["O", 0.8985, 0.8885, 0.4469], ["O", 0.5174, 0.6857, 0.5541], ["Al", 0.0173, 0.3487, 0.4911], ["Al", 0.4026, 0.7934, 0.6861], ["O", 0.973, 0.0543, 0.884], ["O", 0.1068, 0.2261, 0.5829], ["Al", 0.2065, 0.469, 0.7958], ["O", 0.2069, 0.0723, 0.6226], ["Al", 0.4794, 0.5106, 0.8457], ["O", 0.7527, 0.5655, 0.5568], ["O", 0.8799, 0.5124, 0.7018], ["O", 0.1011, 0.4914, 0.7065], ["Al", 0.7989, 0.7612, 0.7529], ["Al", 0.7796, 0.9389, 0.6162], ["O", 0.6646, 0.7308, 0.8736], ["Al", 0.5419, 0.385, 0.7618], ["N", 0.8891, 0.3892, 0.618], ["N", 0.3622, 0.853, 0.5773], ["O", 0.326, 0.0246, 0.7532], ["O", 0.8602, 0.9098, 0.6701], ["O", 0.1203, 0.4684, 0.6212], ["O", 0.4929, 0.1988, 0.6766], ["O", 0.5501, 0.9786, 0.8031], ["O", 0.0463, 0.694, 0.963], ["Al", 0.119, 0.0922, 0.9172], ["O", 0.0268, 0.2372, 0.9455], ["Al", 0.276, 0.273, 0.8468], ["Al", 0.5962, 0.55, 0.5365], ["Al", 0.9998, 0.5162, 0.658], ["O", 0.28, 0.6931, 0.6851], ["O", 0.0002, 0.6786, 0.547], ["Al", 0.3616, 0.2848, 0.6939], ["N", 0.4481, 0.1115, 0.5923], ["O", 0.5253, 0.7526, 0.648], ["O", 0.6486, 0.0032, 0.6561], ["Al", 0.0601, 0.6605, 0.9103], ["Al", 0.2854, 0.8467, 0.8742], ["O", 0.8045, 0.1785, 0.6798], ["O", 0.9607, 0.2079, 0.5103], ["O", 0.1991, 0.6972, 0.4837], ["N", 0.6662, 0.372, 0.7221], ["Al", 0.7192, 0.5209, 0.7009], ["O", 0.3719, 0.376, 0.4508], ["Al", 0.306, 0.1844, 0.7684], ["O", 0.3678, 0.155, 0.8268], ["O", 0.3173, 0.4218, 0.6701], ["O", 0.0916, 0.5006, 0.8971], ["O", 0.5555, 0.1193, 0.8779], ["Al", 0.634, 0.1362, 0.5018], ["O", 0.0411, 0.0131, 0.5424], ["O", 0.7541, 0.9146, 0.7491], ["Al", 0.4568, 0.0135, 0.8503], ["O", 0.1666, 0.9476, 0.8897], ["O", 0.4122, 0.3008, 0.7492], ["Al", 0.0669, 0.3415, 0.9038], ["Al", 0.2609, 0.5452, 0.7049], ["Al", 0.7293, 0.4519, 0.6019], ["O", 0.3877, 0.5869, 0.6139], ["O", 0.5258, 0.5296, 0.7918], ["Al", 0.5158, 0.5869, 0.6481], ["Al", 0.8082, 0.686, 0.8595], ["Al", 0.0075, 0.7163, 0.7903], ["O", 0.7222, 0.5038, 0.9479], ["O", 0.2067, 0.7057, 0.8868], ["Al", 0.0572, 0.0547, 0.5975], ["N", 0.8788, 0.083, 0.5997], ["O", 0.6963, 0.1288, 0.7422], ["Al", 0.1227, 0.117, 0.5066], ["Al", 0.8311, 0.2269, 0.6263], ["O", 0.5919, 0.2496, 0.5343], ["O", 0.3406, 0.8942, 0.8244], ["N", 0.0449, 0.5399, 0.7972], ["O", 0.8432, 0.714, 0.8051], ["Al", 0.2806, 0.4655, 0.6098], ["O", 0.7578, 0.0362, 0.5182], ["N", 0.5252, 0.9943, 0.4991], ["Al", 0.8348, 0.7007, 0.5427], ["O", 0.1907, 0.0573, 0.9649], ["O", 0.2039, 0.3019, 0.7967], ["O", 0.0629, 0.8443, 0.8155], ["Al", 0.8953, 0.0874, 0.5395], ["O", 0.112, 0.9322, 0.6998], ["Al", 0.8718, 0.1717, 0.8652], ["Al", 0.9306, 0.439, 0.8273], ["Al", 0.2421, 0.0221, 0.702], ["Al", 0.0061, 0.7568, 0.5975], ["Al", 0.622, 0.2528, 0.854], ["Al", 0.9809, 0.4755, 0.7438], ["Al", 0.5231, 0.807, 0.5941], ["Al", 0.6501, 0.2506, 0.6804], ["O", 0.8527, 0.8076, 0.5881], ["O", 0.1894, 0.2346, 0.891], ["O", 0.4324, 0.6285, 0.8796], ["O", 0.8944, 0.3655, 0.4462], ["O", 0.1012, 0.0368, 0.4596], ["O", 0.2779, 0.5262, 0.9487], ["Al", 0.1148, 0.5863, 0.5173], ["O", 0.8828, 0.8702, 0.9839], ["Al", 0.5201, 0.2789, 0.5817]]}, "structure_after_r2scan": {"lattice_angstrom": [[10.88, 0.0, 0.0], [0.0, 10.88, 0.0], [0.0, 0.0, 31.346]], "sites_fractional": [["Si", 0.0019, 0.9771, 0.4263], ["Si", 0.2556, 0.2848, 0.4354], ["Si", 0.9806, 0.4835, 0.4219], ["Si", 0.2569, 0.7535, 0.4405], ["Si", 0.4644, 0.9646, 0.4455], ["Si", 0.7778, 0.2677, 0.4246], ["Si", 0.4832, 0.4715, 0.4401], ["Si", 0.7797, 0.7898, 0.4443], ["Si", 0.1288, 0.3779, 0.3835], ["Si", 0.3673, 0.1215, 0.4001], ["Si", 0.1325, 0.8566, 0.3881], ["Si", 0.379, 0.6211, 0.397], ["Si", 0.6249, 0.38, 0.3905], ["Si", 0.8863, 0.1211, 0.3871], ["Si", 0.6229, 0.8786, 0.3988], ["Si", 0.8613, 0.6372, 0.3937], ["Si", 0.0029, 0.2485, 0.3439], ["Si", 0.2514, 0.9996, 0.3492], ["Si", 0.997, 0.7442, 0.3466], ["Si", 0.2581, 0.5088, 0.3465], ["Si", 0.4968, 0.2444, 0.3504], ["Si", 0.7457, 0.9991, 0.3487], ["Si", 0.5024, 0.7492, 0.3512], ["Si", 0.7466, 0.5054, 0.3473], ["Si", 0.125, 0.125, 0.3037], ["Si", 0.375, 0.375, 0.3037], ["Si", 0.125, 0.625, 0.3037], ["Si", 0.375, 0.875, 0.3037], ["Si", 0.625, 0.125, 0.3037], ["Si", 0.875, 0.375, 0.3037], ["Si", 0.625, 0.625, 0.3037], ["Si", 0.875, 0.875, 0.3037], ["Si", 0.0, 0.0, 0.2603], ["Si", 0.25, 0.25, 0.2603], ["Si", 0.0, 0.5, 0.2603], ["Si", 0.25, 0.75, 0.2603], ["Si", 0.5, 0.0, 0.2603], ["Si", 0.75, 0.25, 0.2603], ["Si", 0.5, 0.5, 0.2603], ["Si", 0.75, 0.75, 0.2603], ["Si", 0.125, 0.375, 0.2169], ["Si", 0.375, 0.125, 0.2169], ["Si", 0.125, 0.875, 0.2169], ["Si", 0.375, 0.625, 0.2169], ["Si", 0.625, 0.375, 0.2169], ["Si", 0.875, 0.125, 0.2169], ["Si", 0.625, 0.875, 0.2169], ["Si", 0.875, 0.625, 0.2169], ["Si", 0.0, 0.25, 0.1735], ["Si", 0.25, 0.0, 0.1735], ["Si", 0.0, 0.75, 0.1735], ["Si", 0.25, 0.5, 0.1735], ["Si", 0.5, 0.25, 0.1735], ["Si", 0.75, 0.0, 0.1735], ["Si", 0.5, 0.75, 0.1735], ["Si", 0.75, 0.5, 0.1735], ["Si", 0.125, 0.125, 0.1302], ["Si", 0.375, 0.375, 0.1302], ["Si", 0.125, 0.625, 0.1302], ["Si", 0.375, 0.875, 0.1302], ["Si", 0.625, 0.125, 0.1302], ["Si", 0.875, 0.375, 0.1302], ["Si", 0.625, 0.625, 0.1302], ["Si", 0.875, 0.875, 0.1302], ["Si", 0.9996, 0.002, 0.0862], ["Si", 0.2469, 0.2517, 0.0857], ["Si", 0.9998, 0.5006, 0.0844], ["Si", 0.2484, 0.748, 0.0866], ["Si", 0.5018, 0.0011, 0.0868], ["Si", 0.7523, 0.2473, 0.0857], ["Si", 0.5019, 0.503, 0.0861], ["Si", 0.7446, 0.7501, 0.0857], ["Si", 0.1286, 0.3786, 0.0383], ["Si", 0.3729, 0.1229, 0.0445], ["Si", 0.1213, 0.8729, 0.0441], ["Si", 0.3766, 0.6289, 0.042], ["Si", 0.6275, 0.375, 0.0435], ["Si", 0.8754, 0.1217, 0.0394], ["Si", 0.6232, 0.8788, 0.0408], ["Si", 0.8658, 0.6231, 0.0416], ["Si", 0.9795, 0.2709, 0.9975], ["Si", 0.2586, 0.9861, 0.0021], ["Si", 0.9763, 0.767, 0.0023], ["Si", 0.2872, 0.4792, 0.9973], ["Si", 0.4846, 0.2641, 0.0039], ["Si", 0.7725, 0.9737, 0.9958], ["Si", 0.4692, 0.7828, 0.9993], ["Si", 0.766, 0.475, 0.9967], ["O", 0.1597, 0.2669, 0.4771], ["O", 0.9437, 0.7484, 0.7358], ["O", 0.6769, 0.6563, 0.7375], ["O", 0.5438, 0.2127, 0.9603], ["Al", 0.2667, 0.183, 0.5854], ["Al", 0.7382, 0.269, 0.7667], ["O", 0.5645, 0.4411, 0.5794], ["N", 0.735, 0.2553, 0.8924], ["O", 0.0351, 0.4366, 0.5367], ["O", 0.446, 0.789, 0.7428], ["O", 0.6912, 0.1999, 0.458], ["O", 0.2331, 0.5708, 0.5546], ["Al", 0.0102, 0.9039, 0.8641], ["Al", 0.6794, 0.0306, 0.7827], ["O", 0.3828, 0.3662, 0.9895], ["Al", 0.4012, 0.9121, 0.7763], ["Al", 0.659, 0.9009, 0.5202], ["O", 0.8087, 0.5186, 0.8623], ["O", 0.9881, 0.6848, 0.6486], ["O", 0.663, 0.5417, 0.6472], ["N", 0.7387, 0.7671, 0.4972], ["Al", 0.2522, 0.918, 0.6195], ["Al", 0.5142, 0.642, 0.7491], ["O", 0.4251, 0.8899, 0.8918], ["Al", 0.023, 0.3715, 0.5867], ["O", 0.0524, 0.5085, 0.4671], ["O", 0.9585, 0.3118, 0.8584], ["O", 0.8783, 0.3771, 0.9851], ["O", 0.3397, 0.3302, 0.5901], ["Al", 0.7528, 0.0181, 0.6975], ["O", 0.3011, 0.4461, 0.849], ["O", 0.933, 0.7549, 0.8832], ["O", 0.5434, 0.5155, 0.485], ["O", 0.6571, 0.2805, 0.6272], ["O", 0.2639, 0.1007, 0.5336], ["Al", 0.3456, 0.68, 0.5643], ["Al", 0.989, 0.8239, 0.6854], ["N", 0.3547, 0.9481, 0.6681], ["O", 0.5256, 0.7299, 0.9554], ["O", 0.6048, 0.2949, 0.8018], ["O", 0.7816, 0.1328, 0.8117], ["O", 0.494, 0.5523, 0.7041], ["Al", 0.3985, 0.0102, 0.5455], ["Al", 0.5174, 0.7535, 0.9018], ["Al", 0.2679, 0.5633, 0.8961], ["O", 0.3604, 0.8829, 0.9856], ["O", 0.5604, 0.4123, 0.8738], ["Al", 0.7128, 0.4268, 0.9006], ["O", 0.7218, 0.0231, 0.9499], ["O", 0.3579, 0.8607, 0.4549], ["O", 0.637, 0.8974, 0.5782], ["Al", 0.6416, 0.1408, 0.9266], ["O", 0.2803, 0.542, 0.7587], ["Al", 0.4787, 0.0573, 0.6461], ["O", 0.2286, 0.1876, 0.7104], ["O", 0.8683, 0.3716, 0.7778], ["O", 0.0932, 0.877, 0.611], ["O", 0.8944, 0.8885, 0.4471], ["O", 0.5098, 0.6838, 0.554], ["Al", 0.0141, 0.348, 0.4904], ["Al", 0.3903, 0.7934, 0.6858], ["O", 0.9567, 0.0568, 0.8804], ["O", 0.0973, 0.2279, 0.5841], ["Al", 0.1913, 0.4685, 0.7947], ["O", 0.1967, 0.0718, 0.6225], ["Al", 0.4659, 0.5141, 0.846], ["O", 0.7445, 0.5655, 0.5575], ["O", 0.8617, 0.5146, 0.7011], ["O", 0.0824, 0.4894, 0.706], ["Al", 0.7875, 0.7637, 0.7531], ["Al", 0.7722, 0.9387, 0.6149], ["O", 0.6494, 0.7329, 0.872], ["Al", 0.5273, 0.3859, 0.7616], ["N", 0.879, 0.3889, 0.6181], ["N", 0.3555, 0.8534, 0.5769], ["O", 0.3125, 0.0256, 0.7529], ["O", 0.8486, 0.907, 0.669], ["O", 0.1087, 0.4714, 0.6209], ["O", 0.4789, 0.1993, 0.6771], ["O", 0.5368, 0.9788, 0.8024], ["O", 0.0386, 0.696, 0.9623], ["Al", 0.108, 0.094, 0.9177], ["O", 0.0188, 0.2338, 0.9457], ["Al", 0.2626, 0.2736, 0.8463], ["Al", 0.5889, 0.5473, 0.5366], ["Al", 0.9829, 0.5155, 0.6575], ["O", 0.2701, 0.6907, 0.6851], ["O", 0.9926, 0.6775, 0.5463], ["Al", 0.3482, 0.2865, 0.6935], ["N", 0.4366, 0.112, 0.5927], ["O", 0.5139, 0.7518, 0.6484], ["O", 0.6369, 0.0054, 0.6559], ["Al", 0.0467, 0.6616, 0.91], ["Al", 0.2701, 0.8482, 0.874], ["O", 0.8005, 0.1744, 0.6811], ["O", 0.9563, 0.2076, 0.5098], ["O", 0.1966, 0.6978, 0.4837], ["N", 0.6568, 0.3689, 0.7247], ["Al", 0.6991, 0.52, 0.702], ["O", 0.3686, 0.3752, 0.4511], ["Al", 0.2928, 0.1854, 0.7677], ["O", 0.3562, 0.1566, 0.8267], ["O", 0.3051, 0.4247, 0.6703], ["O", 0.0801, 0.5011, 0.8968], ["O", 0.5459, 0.1162, 0.8777], ["Al", 0.6293, 0.1361, 0.5022], ["O", 0.0336, 0.0146, 0.5429], ["O", 0.7442, 0.9186, 0.7482], ["Al", 0.4436, 0.0139, 0.8503], ["O", 0.1513, 0.9493, 0.8896], ["O", 0.3968, 0.3027, 0.7488], ["Al", 0.0547, 0.3417, 0.9041], ["Al", 0.2411, 0.544, 0.7043], ["Al", 0.7189, 0.4513, 0.603], ["O", 0.3781, 0.5876, 0.6135], ["O", 0.511, 0.5309, 0.792], ["Al", 0.5042, 0.5856, 0.6484], ["Al", 0.7943, 0.688, 0.8595], ["Al", 0.9958, 0.7175, 0.7904], ["O", 0.716, 0.5041, 0.9483], ["O", 0.1924, 0.7065, 0.8859], ["Al", 0.0474, 0.0576, 0.5977], ["N", 0.8692, 0.0847, 0.5995], ["O", 0.6687, 0.1306, 0.7387], ["Al", 0.1162, 0.1161, 0.5062], ["Al", 0.8194, 0.2269, 0.6278], ["O", 0.5903, 0.2439, 0.5373], ["O", 0.3263, 0.8968, 0.8243], ["N", 0.0312, 0.5416, 0.7963], ["O", 0.8315, 0.7183, 0.8054], ["Al", 0.2687, 0.4691, 0.608], ["O", 0.7521, 0.034, 0.5181], ["N", 0.5185, 0.9952, 0.4989], ["Al", 0.8267, 0.7002, 0.5418], ["O", 0.1876, 0.0562, 0.9636], ["O", 0.19, 0.3014, 0.7962], ["O", 0.0526, 0.8452, 0.8153], ["Al", 0.8884, 0.0886, 0.539], ["O", 0.1005, 0.9309, 0.699], ["Al", 0.8588, 0.1768, 0.8615], ["Al", 0.9184, 0.4431, 0.8276], ["Al", 0.2293, 0.0228, 0.7013], ["Al", 0.9982, 0.7559, 0.5967], ["Al", 0.5994, 0.2577, 0.8557], ["Al", 0.961, 0.4772, 0.7434], ["Al", 0.5154, 0.8053, 0.5943], ["Al", 0.6402, 0.2416, 0.6852], ["O", 0.8461, 0.8087, 0.5868], ["O", 0.1756, 0.234, 0.89], ["O", 0.417, 0.6317, 0.8791], ["O", 0.8919, 0.3659, 0.4456], ["O", 0.0967, 0.0333, 0.4599], ["O", 0.2677, 0.5264, 0.9486], ["Al", 0.1082, 0.5869, 0.5164], ["O", 0.8791, 0.8714, 0.9835], ["Al", 0.5117, 0.2769, 0.5832]]}, "definitions": "The barrier for holes is the channel's valence edge less the insulator's, and that for electrons is the insulator's conduction edge less the channel's. By our own rule, the glass's valence edge passes over one filled level for every 20 anions, which in oxides usually puts it 0.2 to 0.7 eV under the highest, and with nitrogen can put it further. Its conduction edge passes over up to as many empty levels that are spread over fewer than ten atoms.", "run_times": ["r²SCAN and HSE06 on the channel's crystal in our DFT code (8 atoms): 26 s on 16 vCPUs (Intel Xeon).", "melt, quench and vibrations of the glass with PET-MAD, 6 runs (124 atoms): 1,336 to 3,092 s each on 4 vCPUs (AMD EPYC, Intel Xeon).", "r²SCAN relaxation of the glass in our DFT code, 6 runs (124 atoms): 96 to 401 s each on 16 vCPUs (AMD EPYC, Intel Xeon).", "levels of the glass in our DFT code, once with HSE06 and twice with dielectric-dependent PBE0, 6 runs (124 atoms): 102 to 258 s each on 16 vCPUs (AMD EPYC, Intel Xeon).", "melt and quench of the insulator on the channel with PET-MAD, 10 runs (244 atoms): 750 to 1,650 s each on 16 vCPUs (AMD EPYC, Intel Xeon).", "r²SCAN relaxation of the stack in our DFT code, 10 runs (244 atoms): 73 to 228 s each on 16 vCPUs (AMD EPYC, Intel Xeon)."]}